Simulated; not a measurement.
{"formula": "Rh2FeAl", "space_group": "Fm-3m", "property": "magnetocrystalline anisotropy and orbital moments", "method": {"name": "r²SCAN with spin–orbit coupling, by second variation with a local stand-in for r²SCAN's exchange–correlation kernel in the spins' response", "program": "dft", "known_error": "We haven't tested its orbital moments against measurements."}, "notes": ["Orbital moments are means over a site's atoms, within atomic spheres, in second variation, and positive where parallel to the atom's spin.", "The finest k-mesh has 729 points, with 43 empty bands and a smearing of 0.1 eV.", "The remaining notes are on the crystal's structure and ground state.", "r²SCAN can give a metal moments that are too large, or that the real one lacks, and can choose the wrong order."], "values": {"anisotropy_constant_MJ_per_m3": null, "spin_magnetisation_T": 0.99, "orbital_moments_μB": {"spins along a": {"Rh": 0.027, "Fe": 0.055}}}, "structure": {"cell": {"a": 5.974}, "sites": [["Rh", "8c", 0.25, 0.25, 0.25], ["Fe", "4a", 0, 0, 0], ["Al", "4b", 0.5, 0.5, 0.5]], "relaxed_in": "r²SCAN", "starting_structure": "a calculated one from the Open Quantum Materials Database"}, "ground_state": {"method": "r²SCAN", "program": "dft", "energy_above_hull_meV_per_atom": 0, "magnetic_order": "ferromagnetic"}, "notes_on_the_results": {"notes": ["Spin–orbit coupling is added to the collinear state by second variation. In r²SCAN the spin moments within atomic spheres are Rh 0.60, Fe 3.44 μB.", "The crystal and its order are cubic, so to second order in the coupling no direction is favoured. The fourth-order constant that is left isn't calculated. In a metal it is usually some hundredths of a MJ/m³, but can be much more where an atom has a large orbital moment."]}, "run_times": {"this_property": ["r²SCAN single point with force-theorem magnetic anisotropy (4 atoms, 9×9×9 k-mesh, spin-polarised): 14 s on 4 vCPUs (AMD EPYC)."]}}